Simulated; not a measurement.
{"formula": "Cr2IrB2", "space_group": "Immm", "property": "relaxed structure and formation energy", "method": {"name": "r²SCAN", "program": "dft", "known_error": "On magnetic metals in our tests, it missed measured formation enthalpies by 0.08 eV per atom and volumes by 2% on average. Its competing phases and elements may have used any of our builds. Put on one zero, their energies agreed within 0.13 meV per atom in nine of ten, but about one magnetic run in fifty ended in another state."}, "notes": ["A learned potential took the relaxation's first steps, and DFT finished it. No distortion of lower symmetry was looked for, except any that an order of spins or orbitals brings, so the crystal may be unstable against one.", "The values with spin–orbit coupling rest on a further run, with no atom moved and the spins started along c. All the others leave it out.", "The hull is built from a list of measured and predicted phases of these elements, in the same method. Most of those were relaxed by a learned potential and then loosely by DFT, which in a few left the potential's cell as it was.", "In our tests the cohesive energies of 22 transition metals missed by 0.4 eV per atom on average, and a compound carries its elements' errors in proportion.", "The states at the Fermi level are averaged over about 0.1 eV.", "r²SCAN puts the magnetic metals Cr, Fe and Co too low in energy beside many of their compounds, so one that has been made can seem unstable, most of all where that element is among its competing phases. In our tests, the formation energies of CoSb, Co₂P, Zr₂Co, HfCo₂, FeGe, FeSi and Cr₃Si lay about 0.1 to 0.2 eV per atom above measured ones, but those of Pt's alloys with Cr or Fe (CrPt₃, FePt, FePt₃ and Fe₃Pt) lay about as far below.", "r²SCAN can give a metal moments that are too large, or that the real one lacks, and can choose the wrong order.", "r²SCAN's large moments on Cr made several metals' volumes over 5% too large in our tests."], "structure": {"cell": {"a": 3.355, "b": 4.532, "c": 6.952}, "sites": [["Cr", "4i", 0, 0, 0.2966], ["Ir", "2b", 0, 0.5, 0.5], ["B", "4g", 0, 0.3079, 0]], "relaxed_in": "r²SCAN", "before_relaxation": {"source": "a guess, made by putting other elements into a known structure and scaling its cell", "space_group": "Immm", "cell": {"a": 3.1, "b": 4.464, "c": 6.957}, "sites": [["Cr", "4i", 0, 0, 0.2994], ["Ir", "2b", 0, 0.5, 0.5], ["B", "4g", 0, 0.2946, 0]]}}, "values": {"formation_energy_eV_per_atom": -0.274, "energy_above_hull_meV_per_atom": 100, "cohesive_energy_eV_per_atom": 5.57, "band_gap_eV": 0.0, "states_at_fermi_level_per_eV_per_atom": 0.46, "unenhanced_sommerfeld_coefficient_mJ_per_K2_per_mol_of_atoms": 1.09, "density_g_per_cm3": 9.99, "volume_Å3_per_atom": 10.57, "magnetic_order": "antiferromagnetic", "kind_of_order_is_decided_in_this_method": true, "net_moment_μB_per_formula_unit": 0.0, "formation_energy_with_spin_orbit_eV_per_atom": -0.273, "band_gap_with_spin_orbit_eV": 0.0, "states_at_fermi_level_with_spin_orbit_per_eV_per_atom": 0.48, "dimensions_of_bonding": 3, "is_polar": false, "nearest_neighbours_Å": {"B–B": 1.74, "Ir–B": 2.18, "Cr–B": 2.36}, "neighbours": {"Cr": "6 B (4 at 2.36 and 2 at 2.49 Å), 4 Ir (2 at 2.66 and 2 at 2.67 Å) and 5 Cr (1 at 2.83 and 4 at 2.89 Å)", "Ir": "4 B at 2.18 Å and 8 Cr (4 at 2.66 and 4 at 2.67 Å)", "B": "1 B at 1.74 Å, 2 Ir at 2.18 Å and 6 Cr (4 at 2.36 and 2 at 2.49 Å)"}, "shortest_distances_of_other_pairs_Å": {"Ir–Ir": 3.35}, "lowest_mixture_of_other_formulas": [{"formula": "CrB", "space_group": "I4_1/amd", "share_of_atoms": 0.708, "formation_energy_eV_per_atom": -0.424, "structure_is_from": "the Materials Project"}, {"formula": "CrIr3", "space_group": "Pm-3m", "share_of_atoms": 0.185, "formation_energy_eV_per_atom": -0.249, "structure_is_from": "the Materials Project"}, {"formula": "Ir4B3", "space_group": "Fmm2", "share_of_atoms": 0.108, "formation_energy_eV_per_atom": -0.26, "structure_is_from": "our own calculations"}], "energy_above_that_mixture_meV_per_atom": 100}, "notes_on_the_results": {"notes": ["The formation energy is relative to antiferromagnetic bcc Cr, fcc Ir and α-rhombohedral B.", "Another structure of this formula, one from the Materials Project in space group Cmcm, lies 98 meV per atom below the crystal. That structure has a formation energy of −0.372 eV per atom and 10.0 Å³ per atom, and is listed with 20 atoms in its primitive cell. On its own mesh of k-points, that structure's gap is zero in r²SCAN. The Materials Project or the COD lists a sample in that space group."]}, "run_times": {"relaxation_and_ground_state": ["The learned potential PET-OMat, first guess at the structure, which DFT may not use (5 atoms): 9 s on 4 vCPUs (AMD EPYC).", "r²SCAN single point, 26 runs: from 7 s (5 atoms, 192 k-points, spin-polarised) to 32 s (5 atoms, 1,728 k-points, spin-polarised) on 4 vCPUs (Intel Xeon), summing to 8.1 min.", "r²SCAN single point, 12 runs (10 atoms, spin-polarised): from 8 s to 19 s (both of those: 432 k-points, light settings) on 16 vCPUs (Intel Xeon), summing to 2.5 min.", "r²SCAN relaxation, 8 runs (spin-polarised): from 9 s (10 atoms, 384 k-points, 5 steps) to 25 s (10 atoms, 384 k-points, 7 steps) on 16 vCPUs, summing to 2.2 min.", "r²SCAN single point with band energies (10 atoms, 800 k-points, bands at 352 k-points, spin-polarised): 20 s on 16 vCPUs (Intel Xeon).", "r²SCAN single point with density of states (10 atoms, 216 k-points, 1,728-point k-mesh for the density of states, spin-polarised): 16 s on 16 vCPUs (Intel Xeon).", "r²SCAN+SOC single point with density of states (10 atoms, 216 k-points, 1,728-point k-mesh for the density of states): 61 s on 16 vCPUs (Intel Xeon).", "Together these used 2.3 vCPU-hours."]}}